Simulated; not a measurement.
{"formula": "NiSb2F8", "space_group": "C2/c", "property": "surface energy and band edges", "of": {"face": "(1 1 -1)", "termination": "half a plane of F, with Sb at 0.75 Å beneath it as cut"}, "method": {"name": "r²SCAN+U (U = 2.4 eV on Ni) on a slab, with HSE06 for the band edges that are marked so", "program": "dft", "known_error": "Magnets with a gap are untested, and on ten faces of other crystals ionisation energies were on average 0.8 eV too low in r²SCAN and 0.4 eV off in HSE06, and up to 1.7 and 1.1 too low. No slab in those tests had a U."}, "notes": ["The slab was started in the crystal's magnetic order, and no other was tried at the face.", "The band edges are the crystal's own, and leave out the face's states in the gap.", "The moments are sizes, for each element's outermost atoms, however deep those lie. Each is within a sphere whose radius is about 0.4 of its atom's shortest bond, so a change in that bond at the face changes the value by that alone.", "The cut leaves half of one plane on each side, and a face that ends in a whole plane can have very different values.", "The cut breaks 3.2 Sb–F (2.15 Å) bonds per nm², for the two new faces together.", "With a U, the d or f electrons at a face may have several states, and no other was sought.", "The slab is bare and stoichiometric. A learned potential (PET-OMat) chose its cut and starting positions, from which r²SCAN+U relaxed it, with its middle held. A reconstruction may have been missed.", "The values leave out spin–orbit coupling.", "The remaining notes are on the crystal's structure and ground state.", "In our tests on five chlorides and bromides, the gap in r²SCAN with a U was up to 1.5 eV too narrow. We have tested no fluoride, whose gap may be several eV too narrow.", "r²SCAN+U can choose the wrong magnetic order, or give one to a crystal that really has none."], "caution": "Some of these results are doubtful; see the notes after them.", "values": {"surface_energy_J_per_m2": 0.19, "ionisation_energy_eV": 8.69, "electron_affinity_eV": 3.93, "ionisation_energy_hse06_eV": 9.29, "electron_affinity_hse06_eV": 3.52, "gap_at_face_eV": 4.52, "filled_surface_states_above_valence_top_eV": 0.24, "tensile_surface_stress_averaged_over_directions_N_per_m": -0.2, "outer_atoms_move_out_from_slab_middle_A": {"F": 0.6}, "moment_within_spheres_of_topmost_atoms_μB": {"Ni": 1.74}, "their_moment_within_spheres_in_the_crystal_μB": {"Ni": 1.75}}, "structure": {"cell": {"a": 11.448, "b": 8.098, "c": 9.569, "beta": 121.41}, "sites": [["Ni", "4e", 0, 0.1654, 0.25], ["Sb", "8f", 0.2243, 0.0486, 0.6448], ["F", "8f", 0.0856, 0.145, 0.1165], ["F", "8f", 0.1306, 0.3371, 0.3963], ["F", "8f", 0.1418, 0.0029, 0.9082], ["F", "8f", 0.1519, 0.3688, 0.7866]], "relaxed_in": "r²SCAN+U (U = 2.4 eV on Ni)", "starting_structure": "a calculated one from the Alexandria database", "slab": {"atoms": 66, "thickness_A": 18.0, "surface_cell": {"a": 7.01, "b": 9.15, "gamma": 100.9}}}, "ground_state": {"method": "r²SCAN+U", "program": "dft", "energy_above_hull_meV_per_atom": 62, "magnetic_order": "antiferromagnetic"}, "notes_on_the_results": {"notes": ["Relaxing moves F atoms by up to 1.4 Å, so the values are of a face that has rearranged, and may no longer end as it was cut."]}, "run_times": {"this_property": ["The learned potential PET-OMat, first guess at the structure, which DFT may not use (22 atoms): 9 s on 4 vCPUs (AMD EPYC).", "The learned potential PET-OMat, screening and relaxations of candidate slabs, 4 runs: from 1.7 min (at most 96 atoms, 1 face) to 8.1 min (at most 96 atoms, 13 faces) on 16 vCPUs, summing to 19 min.", "r²SCAN+U relaxation in a fixed cell, 7 runs (spin-polarised, cell with vacuum): from 93 s (44 atoms, 6 k-points, 7 steps) to 3.6 min (66 atoms, 9 k-points, 7 steps) on 16 vCPUs, summing to 18 min.", "r²SCAN+U single point, 12 runs (spin-polarised): from 22 s (44 atoms, 4 k-points, cell with vacuum) to 2.7 min (66 atoms, 9 k-points, cell with vacuum) on 16 vCPUs, summing to 14 min.", "r²SCAN+U single point (22 atoms, 3×3×3 k-mesh, spin-polarised): 42 s on 4 vCPUs (Intel Xeon).", "r²SCAN+U single point with band energies, 3 runs (66 atoms, 9 k-points, spin-polarised, cell with vacuum): from 4.6 min to 7.5 min (both of those: bands at 17 k-points) on 16 vCPUs (Intel Xeon), summing to 17 min.", "r²SCAN+U single point with band energies, 2 runs (22 atoms, bands at 1 k-point, spin-polarised): 27 s (16 k-points) and 31 s (18 k-points) on 4 vCPUs (Intel Xeon).", "HSE06 single point with band energies (22 atoms, 16 k-points, bands at 3 k-points, spin-polarised): 95 s on 16 vCPUs (Intel Xeon).", "HSE06 single point, 3 runs (44 atoms, 4 k-points, spin-polarised, cell with vacuum): 2.4 to 2.7 min each on 16 vCPUs (Intel Xeon), summing to 7.6 min.", "Together these used 21 vCPU-hours.", "These runs were for 4 cuts of its faces together."]}}